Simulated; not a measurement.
{"formula": "RbCeS2Cl", "space_group": "P2_1/m", "property": "relaxed structure and formation energy", "method": {"name": "r²SCAN+rVV10", "program": "dft", "known_error": "On compounds with a large volume per atom in our tests, it missed measured formation enthalpies by 0.06 eV per atom and volumes by 1.7% on average. Its competing phases and elements may have used any of our builds. Put on one zero, their energies agreed within 0.13 meV per atom in nine of ten, but about one magnetic run in fifty ended in another state."}, "notes": ["A learned potential took the relaxation's first steps, and DFT finished it. No distortion of lower symmetry was looked for, except any that an order of spins or orbitals brings, so the crystal may be unstable against one.", "The hull is built from a list of measured and predicted phases of these elements, in the same method. Most of those were relaxed by a learned potential and then loosely by DFT, which in a few left the potential's cell as it was.", "A label such as S1 counts that element's sites, in the structure's order.", "The formation energy is relative to bcc Rb, fcc Ce, orthorhombic S₈ and Cl₂ molecules.", "Our list of phases has no other structure of this formula, so none was compared.", "The gap in r²SCAN+rVV10 is typically 20 to 30% too narrow, by our tests."], "caution": "Some of these results are doubtful; see the notes after them.", "values": {"formation_energy_eV_per_atom": -2.042, "energy_above_hull_meV_per_atom": 120, "cohesive_energy_eV_per_atom": 4.57, "band_gap_eV": 1.34, "gap_is_direct": true, "least_direct_gap_eV": 1.34, "density_g_per_cm3": 3.53, "volume_Å3_per_atom": 30.61, "magnetic_order": "none", "dimensions_of_bonding": 3, "is_polar": false, "nearest_neighbours_Å": {"Ce–S": 2.66, "Ce–Cl": 2.67, "Rb–Cl": 3.21}, "neighbours": {"Rb": "3 Cl (2 at 3.21 and 1 at 3.67 Å) and 5 S (1 at 3.43, 2 at 3.46 and 2 at 3.49 Å)", "Ce": "5 S (2 at 2.66, 2 at 2.77 and 1 at 2.79 Å) and 1 Cl at 2.67 Å [CeS₅Cl octahedron, angles 81 to 101°]", "S1": "2 Ce at 2.66 Å (101° apart) and 3 Rb (1 at 3.43 and 2 at 3.46 Å)", "S2": "3 Ce (2 at 2.77 and 1 at 2.79 Å) and 2 Rb at 3.49 Å", "Cl": "1 Ce at 2.67 Å and 3 Rb (2 at 3.21 and 1 at 3.67 Å)"}, "lowest_mixture_of_other_formulas": [{"formula": "Ce3S5", "space_group": "Pnma", "share_of_atoms": 0.337, "formation_energy_eV_per_atom": -2.321, "structure_is_by_analogy": true}, {"formula": "RbCl", "space_group": "Pm-3m", "share_of_atoms": 0.295, "formation_energy_eV_per_atom": -2.282, "structure_is_from": "the Materials Project"}, {"formula": "RbCe2S6", "space_group": "Immm", "share_of_atoms": 0.284, "formation_energy_eV_per_atom": -1.725, "structure_is_by_analogy": true}, {"formula": "Rb2CeCl5", "space_group": "Pnma", "share_of_atoms": 0.084, "formation_energy_eV_per_atom": -2.579, "structure_is_from": "the Materials Project"}], "energy_above_that_mixture_meV_per_atom": 120}, "structure": {"cell": {"a": 8.443, "b": 4.096, "c": 8.927, "beta": 97.48}, "sites": [["Rb", "2e", 0.1591, 0.25, 0.2803], ["Ce", "2e", 0.6703, 0.25, 0.1469], ["S", "2e", 0.1397, 0.25, 0.8936], ["S", "2e", 0.5483, 0.25, 0.8414], ["Cl", "2e", 0.7798, 0.25, 0.4409]], "relaxed_in": "r²SCAN+rVV10", "before_relaxation": {"source": "a calculated one from the Alexandria database", "space_group": "P2_1/m", "cell": {"a": 8.871, "b": 4.135, "c": 9.192, "beta": 104.12}, "sites": [["Rb", "2e", 0.1858, 0.25, 0.2588], ["Ce", "2e", 0.6725, 0.25, 0.1599], ["S", "2e", 0.1423, 0.25, 0.8645], ["S", "2e", 0.54, 0.25, 0.8536], ["Cl", "2e", 0.736, 0.25, 0.4577]]}}, "notes_on_the_results": {"notes": ["The crystal's relaxation moved far from the starting structure.", "Through its 5 S and 1 Cl, Ce shares edges with 4 Ce. That count leaves out Rb.", "The RbCl in the mixture lies 5 meV per atom below its usual form, which is in space group Fm-3m (COD 9009736).", "No moments survive from a start with parallel spins.", "The band gap is direct, at the zone-boundary point k = (0.5, 0, −0.5). The conduction bands are as low at Γ, to within 0.01 eV. Here k is in the reciprocal axes of the conventional cell."]}, "run_times": {"relaxation_and_ground_state": ["The learned potential PET-MAD, first guess at the structure, which DFT may not use (10 atoms): 15 s on 4 vCPUs (AMD EPYC).", "r²SCAN+rVV10 single point (10 atoms, 36 k-points, spin-polarised): 17 s on 4 vCPUs (Intel Xeon).", "r²SCAN+rVV10 single point (10 atoms, 140 k-points): 9 s on 16 vCPUs (Intel Xeon).", "r²SCAN+rVV10 relaxation, 2 runs (10 atoms, 36 k-points): 3 s (2 steps) and 21 s (9 steps) on 16 vCPUs.", "r²SCAN+rVV10 single point with band energies (10 atoms, 36 k-points, bands at 92 k-points): 3 s on 16 vCPUs (AMD EPYC).", "r²SCAN+rVV10 single point with band energies (10 atoms, 36 k-points, bands at 22 k-points): 30 s on 4 vCPUs (Intel Xeon).", "Together these used 14 vCPU-minutes."]}}